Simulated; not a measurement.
{"formula": "C7H6O2S5", "space_group": "P2_1", "property": "spin–orbit splittings at the band edges", "method": {"name": "r²SCAN with spin–orbit coupling", "program": "dft", "known_error": "In our tests on 11 semiconductors with no atom heavier than tellurium, r²SCAN's split-off energies were typically 5% under the measured ones (in Carrier and Wei, arXiv:cond-mat/0403409), while its gaps are usually too narrow, and its spin splittings have had only one test against measurement (Sakano et al., arXiv:1205.3005)."}, "notes": ["The bands, and so the gap, were made self-consistent with spin–orbit coupling, with no atom moved.", "Coordinates of k are in the reciprocal axes of the conventional cell.", "The remaining notes are on the crystal's structure and ground state.", "In a crystal of molecules, the gap in r²SCAN+rVV10 was typically 35 to 45% narrower than by G₀W₀ in our tests."], "structure": {"cell": {"a": 9.526, "b": 5.466, "c": 9.632, "beta": 91.51}, "sites": [["C", "2a", 0.0026, 0, 0.261], ["C", "2a", 0.1771, 0.6365, 0.2282], ["C", "2a", 0.1914, 0.7014, 0.3639], ["C", "2a", 0.3787, 0.2118, 0.7702], ["C", "2a", 0.4101, 0.0321, 0.8853], ["C", "2a", 0.4245, 0.3346, 0.2556], ["C", "2a", 0.4543, 0.5259, 0.3671], ["H", "2a", 0.2938, 0.1447, 0.7008], ["H", "2a", 0.315, -0.0156, 0.9401], ["H", "2a", 0.3497, 0.3903, 0.8109], ["H", "2a", 0.4057, 0.1564, 0.3023], ["H", "2a", 0.4619, 0.9489, 0.5651], ["H", "2a", 0.4885, 0.1058, 0.9592], ["O", "2a", 0.4611, 0.8052, 0.83], ["O", "2a", 0.4972, 0.7501, 0.3099], ["S", "2a", 0.0561, 0.8073, 0.1298], ["S", "2a", 0.0906, 0.9482, 0.4173], ["S", "2a", 0.1181, 0.7134, 0.7636], ["S", "2a", 0.2638, 0.4024, 0.1438], ["S", "2a", 0.3105, 0.5683, 0.4825]], "relaxed_in": "r²SCAN+rVV10", "starting_structure": "a measured one from the Crystallography Open Database"}, "values": {"r²SCAN_gap_without_the_coupling_eV": 2.21, "r²SCAN_gap_with_the_coupling_eV": 2.2, "valence_top_at": "near k = (0.33, 0, 0)", "conduction_bottom_at": "zone-boundary point k = (0.5, 0.5, 0)", "valence_spin_splitting_meV": 4, "conduction_spin_splitting_meV": 0, "conduction_spin_splitting_coefficient_α_eV_Å": "under 0.05"}, "ground_state": {"method": "r²SCAN+rVV10", "program": "dft", "energy_above_hull_meV_per_atom": 288, "magnetic_order": "none"}, "notes_on_the_results": {"notes": ["Without the coupling, neither edge is a threefold level that lies clear of the other bands, so no split-off energy is given.", "Spins at the valence edge: the band's two branches lie 4.4 meV apart. The edge lies 0.110 Å⁻¹ from the zone-boundary point k = (0.5, 0, 0), where time reversal makes them meet, and 5.0 meV higher than the band there. That is more than the splitting, so the edge has been moved by something else, and no linear coefficient describes it. Close to that point the band's branches part by 2αk, with α of 0.11 eV Å roughly along [3 0 −1] and next to nothing across it, which doesn't count as the edge's.", "Spins at the conduction edge: the band's two branches lie within 1 meV of each other. Near the zone-boundary point k = (0.5, 0.5, 0) they have no splitting that is linear in k, or one with a coefficient under 0.05 eV Å. The fit gives about 0.015, which is too small to be resolved here."]}, "run_times": {"this_property": ["r²SCAN single point (40 atoms, 24 k-points): 17 s on 4 vCPUs (AMD EPYC).", "r²SCAN single point (40 atoms, 80 k-points): 23 s on 16 vCPUs (AMD EPYC).", "r²SCAN single point with band energies, 3 runs (40 atoms, 24 k-points): from 14 s (bands at 15 k-points) to 28 s (bands at 72 k-points) on 16 vCPUs (AMD EPYC), summing to 62 s.", "r²SCAN+SOC single point with band energies (40 atoms, 24 k-points, with a search for the band edges over many further k-points): 1.8 min on 16 vCPUs (AMD EPYC).", "Together these used 52 vCPU-minutes."]}}